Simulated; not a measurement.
{"formula": "Y6SiSe2S3", "space_group": "C2/m", "property": "plasma frequency and Fermi velocity", "method": {"name": "r²SCAN", "program": "The DFT code and BoltzTraP2 26.3.1", "known_error": "In our tests on 28 metals, its plasma frequencies missed the measured ones by 13% in the median and were mostly too high, most of all in the magnets Fe and FeSn, at 1.7 and 2.6 times the measured."}, "notes": ["BoltzTraP2 interpolated the bands from 1810 irreducible k-points. The sums over the Fermi surface are at 300 K, without spin–orbit coupling. The plasma frequency is Drude's, unscreened. All electrons are taken to have one mean free path λ, which isn't calculated. Correlations that make electrons heavier are left out."], "structure": {"cell": {"a": 6.964, "b": 12.059, "c": 6.908, "beta": 109.57}, "sites": [["Y", "4i", 0.2337, 0, 0.7427], ["Y", "8j", 0.2455, 0.1598, 0.2576], ["Si", "2a", 0, 0, 0], ["Se", "4g", 0, 0.3336, 0], ["S", "2d", 0, 0.5, 0.5], ["S", "4h", 0, 0.1706, 0.5]], "relaxed_in": "r²SCAN", "starting_structure": "a calculated one from the Alexandria database"}, "values": {"plasma_frequency_eV": 4.16, "rms_fermi_velocity_1e5_m_per_s": 6.48, "resistivity_times_mean_free_path_1e-16_ohm_m2": 19.5, "lowest_plasma_frequency_eV": 3.89, "highest_plasma_frequency_eV": 4.55, "resistivity_times_mean_free_path_along_best_axis_1e-16_ohm_m2": 16.9, "resistivity_times_mean_free_path_along_worst_axis_1e-16_ohm_m2": 22.2}, "ground_state": {"method": "r²SCAN", "program": "dft", "energy_above_hull_meV_per_atom": 9, "magnetic_order": "none"}, "notes_on_the_results": {"notes": ["The plasma frequency is 4.55 eV at 13° from the normal to the ab plane, 4.01 along b and 3.89 at 13° from a, with a root mean square of 4.16. On their own k-mesh, these sums have 0.36 states per eV and atom at the Fermi level.", "The resistivity times λ is 16.9 × 10⁻¹⁶ Ω m² at 12° from the normal to the ab plane, 20.1 along b and 22.2 at 12° from a, with a harmonic mean of 19.5."]}, "run_times": {"this_property": ["r²SCAN single point with band energies, 7 runs (12 atoms, 192 k-points): from 13 s (bands at 94 k-points) to 70 s (bands at 1,810 k-points) on 16 vCPUs (AMD EPYC), summing to 3.7 min.", "BoltzTraP2, band interpolation and Boltzmann transport, 4 runs (12 atoms, 6 bands): from 6 s (94 irreducible k-points) to 21 s (1,810 irreducible k-points) on 4 vCPUs (AMD EPYC), summing to 40 s.", "Together these used 62 vCPU-minutes."]}}